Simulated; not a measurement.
{"series": "Core levels after adsorption of SiH2I2 on the close-packed faces of bare metals", "what_changes": "the metal", "about": "These values are gathered from the members' own records, and the series may have further members that aren't given here. A pair of members is compared in the methods that have both. The methods disagree on it if two put it in opposite orders, each by more than any stated margin, and it's otherwise too close to tell if one is within that margin. Signs are counted likewise. A percentage is null where the mean size is within the margin. Agreement between methods doesn't show that they're right.", "quantities": [{"quantity": "Si 2p3/2 binding energy from the Fermi level, in eV", "methods_and_checks": ["Plane-wave PAW DFT in VASP 6.6.1, as the difference of total energies with and without a core hole, corrected on a surface for the hole's periodic images. Each functional takes the same structure, which r²SCAN+rVV10 in our DFT code relaxed, mostly from a learned potential's proposal. Each element's binding energies are tied to one measured line, so the functionals' agreement on their size shows little, and it's their changes between members that test them. The runs have a frozen core, and on our test molecules r²SCAN's 2p shifts of Al, Si, P and S were on average 6 to 7% larger than all-electron PySCF's, by up to 0.6 eV, and some metals' were off by as large a share or more. A small shift whose initial- and final-state parts nearly cancel can be off by a larger one. A member with unlike atoms of an element gives the sort that its note names. Unless the quantity names an element, that atom can be of another element from one member to the next, as the one that binds comes first. Outside metals each face has its own zero, its vacuum level, so a change of binding energy between faces includes that of their potentials, and spectra wouldn't show it as it stands. Members can differ in their site and coverage, and their own records have the known errors."], "members": [{"member": "bare Al(111)", "note": "2p3/2 of Si in SiH2I2, bonded to 2 H and 2 I, and to Al of the surface; its sort is unchecked against measurements", "r²SCAN": 99.97, "RPBE": 99.99, "PBEsol": 100.05}, {"member": "bare Co(0001)", "note": "2p3/2 of Si in SiH2I2, bonded to 2 H and 2 I; its sort is unchecked against measurements", "r²SCAN": 100.69, "RPBE": 100.61, "PBEsol": 100.66}, {"member": "bare Cu(111)", "note": "2p3/2 of Si in SiH2I2, bonded to 2 H, and to 2 Cu of the surface; its own record has a doubt; its sort is unchecked against measurements", "r²SCAN": 100.17, "RPBE": 100.19, "PBEsol": 100.21}, {"member": "bare W(110)", "note": "2p3/2 of Si in SiH2I2, bonded to 2 H and 2 I, and to 4 W of the surface; its sort is unchecked against measurements", "r²SCAN": 100.32, "RPBE": 100.3, "PBEsol": 100.36}, {"member": "bare Ir(111)", "note": "2p3/2 of Si in SiH2I2, bonded to 2 H and 2 I; its sort is unchecked against measurements", "r²SCAN": 100.7, "RPBE": 100.62, "PBEsol": 100.65}], "agreement": {"margin": 0.1, "all methods": {"on_each_member's_sign": {"agree": 5, "disagree": 0}, "on_each_pair's_order": {"agree": 9, "disagree": 0, "too_close_to_tell": 1}}, "RPBE against r²SCAN": {"on_each_member's_sign": {"agree": 5, "disagree": 0}, "on_each_pair's_order": {"agree": 9, "disagree": 0, "too_close_to_tell": 1}, "mean_difference": -0.028, "mean_absolute_difference_as_percent_of_the_mean_size": 0.0, "mean_absolute_difference_in_changes_between_members_as_percent_of_their_mean_size": 15.2}, "PBEsol against r²SCAN": {"on_each_member's_sign": {"agree": 5, "disagree": 0}, "on_each_pair's_order": {"agree": 9, "disagree": 0, "too_close_to_tell": 1}, "mean_difference": 0.016, "mean_absolute_difference_as_percent_of_the_mean_size": 0.0, "mean_absolute_difference_in_changes_between_members_as_percent_of_their_mean_size": 16.7}}}, {"quantity": "shift from free SiH2I2's Si bonded to 2 H and 2 I, in eV", "methods_and_checks": ["Plane-wave PAW DFT in VASP 6.6.1, as the difference of total energies with and without a core hole, corrected on a surface for the hole's periodic images. Each functional takes the same structure, which r²SCAN+rVV10 in our DFT code relaxed, mostly from a learned potential's proposal. Each element's binding energies are tied to one measured line, so the functionals' agreement on their size shows little, and it's their changes between members that test them. The runs have a frozen core, and on our test molecules r²SCAN's 2p shifts of Al, Si, P and S were on average 6 to 7% larger than all-electron PySCF's, by up to 0.6 eV, and some metals' were off by as large a share or more. A small shift whose initial- and final-state parts nearly cancel can be off by a larger one. A member with unlike atoms of an element gives the sort that its note names. Unless the quantity names an element, that atom can be of another element from one member to the next, as the one that binds comes first. Outside metals each face has its own zero, its vacuum level, so a change of binding energy between faces includes that of their potentials, and spectra wouldn't show it as it stands. Members can differ in their site and coverage, and their own records have the known errors."], "members": [{"member": "bare Al(111)", "note": "2p3/2 of Si in SiH2I2, bonded to 2 H and 2 I, and to Al of the surface; counted from free SiH2I2's Si bonded to 2 H and 2 I; its sort is unchecked against measurements", "r²SCAN": -3.99, "RPBE": -3.89, "PBEsol": -3.82}, {"member": "bare Co(0001)", "note": "2p3/2 of Si in SiH2I2, bonded to 2 H and 2 I; counted from free SiH2I2's Si bonded to 2 H and 2 I; its sort is unchecked against measurements", "r²SCAN": -2.32, "RPBE": -2.46, "PBEsol": -2.21}, {"member": "bare Cu(111)", "note": "2p3/2 of Si in SiH2I2, bonded to 2 H, and to 2 Cu of the surface; counted from free SiH2I2's Si bonded to 2 H and 2 I; its own record has a doubt; its sort is unchecked against measurements", "r²SCAN": -3.01, "RPBE": -3.05, "PBEsol": -2.83}, {"member": "bare W(110)", "note": "2p3/2 of Si in SiH2I2, bonded to 2 H and 2 I, and to 4 W of the surface; counted from free SiH2I2's Si bonded to 2 H and 2 I; its sort is unchecked against measurements", "r²SCAN": -2.78, "RPBE": -2.86, "PBEsol": -2.69}, {"member": "bare Ir(111)", "note": "2p3/2 of Si in SiH2I2, bonded to 2 H and 2 I; counted from free SiH2I2's Si bonded to 2 H and 2 I; its sort is unchecked against measurements", "r²SCAN": -1.76, "RPBE": -1.87, "PBEsol": -1.67}], "agreement": {"margin": 0.1, "all methods": {"on_each_member's_sign": {"agree": 5, "disagree": 0}, "on_each_pair's_order": {"agree": 10, "disagree": 0}}, "RPBE against r²SCAN": {"on_each_member's_sign": {"agree": 5, "disagree": 0}, "on_each_pair's_order": {"agree": 10, "disagree": 0}, "mean_difference": -0.054, "mean_absolute_difference_as_percent_of_the_mean_size": 3.4, "mean_absolute_difference_in_changes_between_members_as_percent_of_their_mean_size": 10.7}, "PBEsol against r²SCAN": {"on_each_member's_sign": {"agree": 5, "disagree": 0}, "on_each_pair's_order": {"agree": 10, "disagree": 0}, "mean_difference": 0.128, "mean_absolute_difference_as_percent_of_the_mean_size": 4.6, "mean_absolute_difference_in_changes_between_members_as_percent_of_their_mean_size": 5.0}}}, {"quantity": "I 3d5/2 binding energy from the Fermi level, in eV", "methods_and_checks": ["Plane-wave PAW DFT in VASP 6.6.1, as the difference of total energies with and without a core hole, corrected on a surface for the hole's periodic images. Each functional takes the same structure, which r²SCAN+rVV10 in our DFT code relaxed, mostly from a learned potential's proposal. Each element's binding energies are tied to one measured line, so the functionals' agreement on their size shows little, and it's their changes between members that test them. The runs have a frozen core, and on our test molecules r²SCAN's 2p shifts of Al, Si, P and S were on average 6 to 7% larger than all-electron PySCF's, by up to 0.6 eV, and some metals' were off by as large a share or more. A small shift whose initial- and final-state parts nearly cancel can be off by a larger one. A member with unlike atoms of an element gives the sort that its note names. Unless the quantity names an element, that atom can be of another element from one member to the next, as the one that binds comes first. Outside metals each face has its own zero, its vacuum level, so a change of binding energy between faces includes that of their potentials, and spectra wouldn't show it as it stands. Members can differ in their site and coverage, and their own records have the known errors."], "members": [{"member": "bare Al(111)", "note": "3d5/2 of I in SiH2I2, bonded to Si, and to Al of the surface; its sort is unchecked against measurements", "r²SCAN": 619.42, "RPBE": 619.48, "PBEsol": 619.5}, {"member": "bare Co(0001)", "note": "3d5/2 of I in SiH2I2, bonded to Si, and to 2 Co of the surface; its sort is unchecked against measurements", "r²SCAN": 620.74, "RPBE": 620.64, "PBEsol": 620.6}, {"member": "bare Cu(111)", "note": "3d5/2 of I in SiH2I2, bonded to 3 Cu of the surface; its own record has a doubt; its sort is unchecked against measurements", "r²SCAN": 619.66, "RPBE": 619.73, "PBEsol": 619.7}, {"member": "bare W(110)", "note": "3d5/2 of I in SiH2I2, bonded to Si, and to W of the surface; its sort is unchecked against measurements", "r²SCAN": 619.62, "RPBE": 619.67, "PBEsol": 619.64}, {"member": "bare Ir(111)", "note": "3d5/2 of I in SiH2I2, bonded to Si, and to 3 Ir of the surface; its sort is unchecked against measurements", "r²SCAN": 620.59, "RPBE": 620.55, "PBEsol": 620.52}], "agreement": {"margin": 0.1, "all methods": {"on_each_member's_sign": {"agree": 5, "disagree": 0}, "on_each_pair's_order": {"agree": 8, "disagree": 0, "too_close_to_tell": 2}}, "RPBE against r²SCAN": {"on_each_member's_sign": {"agree": 5, "disagree": 0}, "on_each_pair's_order": {"agree": 8, "disagree": 0, "too_close_to_tell": 2}, "mean_difference": 0.008, "mean_absolute_difference_as_percent_of_the_mean_size": 0.0, "mean_absolute_difference_in_changes_between_members_as_percent_of_their_mean_size": 12.2}, "PBEsol against r²SCAN": {"on_each_member's_sign": {"agree": 5, "disagree": 0}, "on_each_pair's_order": {"agree": 8, "disagree": 0, "too_close_to_tell": 2}, "mean_difference": -0.014, "mean_absolute_difference_as_percent_of_the_mean_size": 0.0, "mean_absolute_difference_in_changes_between_members_as_percent_of_their_mean_size": 15.2}}}, {"quantity": "shift from free SiH2I2's I bonded to Si, in eV", "methods_and_checks": ["Plane-wave PAW DFT in VASP 6.6.1, as the difference of total energies with and without a core hole, corrected on a surface for the hole's periodic images. Each functional takes the same structure, which r²SCAN+rVV10 in our DFT code relaxed, mostly from a learned potential's proposal. Each element's binding energies are tied to one measured line, so the functionals' agreement on their size shows little, and it's their changes between members that test them. The runs have a frozen core, and on our test molecules r²SCAN's 2p shifts of Al, Si, P and S were on average 6 to 7% larger than all-electron PySCF's, by up to 0.6 eV, and some metals' were off by as large a share or more. A small shift whose initial- and final-state parts nearly cancel can be off by a larger one. A member with unlike atoms of an element gives the sort that its note names. Unless the quantity names an element, that atom can be of another element from one member to the next, as the one that binds comes first. Outside metals each face has its own zero, its vacuum level, so a change of binding energy between faces includes that of their potentials, and spectra wouldn't show it as it stands. Members can differ in their site and coverage, and their own records have the known errors."], "members": [{"member": "bare Al(111)", "note": "3d5/2 of I in SiH2I2, bonded to Si, and to Al of the surface; counted from free SiH2I2's I bonded to Si; its sort is unchecked against measurements", "r²SCAN": -3.15, "RPBE": -3.14, "PBEsol": -3.05}, {"member": "bare Co(0001)", "note": "3d5/2 of I in SiH2I2, bonded to Si, and to 2 Co of the surface; counted from free SiH2I2's I bonded to Si; its sort is unchecked against measurements", "r²SCAN": -0.89, "RPBE": -1.17, "PBEsol": -0.94}, {"member": "bare Cu(111)", "note": "3d5/2 of I in SiH2I2, bonded to 3 Cu of the surface; counted from free SiH2I2's I bonded to Si; its own record has a doubt; its sort is unchecked against measurements", "r²SCAN": -2.12, "RPBE": -2.26, "PBEsol": -2.02}, {"member": "bare W(110)", "note": "3d5/2 of I in SiH2I2, bonded to Si, and to W of the surface; counted from free SiH2I2's I bonded to Si; its sort is unchecked against measurements", "r²SCAN": -2.1, "RPBE": -2.24, "PBEsol": -2.09}, {"member": "bare Ir(111)", "note": "3d5/2 of I in SiH2I2, bonded to Si, and to 3 Ir of the surface; counted from free SiH2I2's I bonded to Si; its sort is unchecked against measurements", "r²SCAN": -0.49, "RPBE": -0.69, "PBEsol": -0.49}], "agreement": {"margin": 0.1, "all methods": {"on_each_member's_sign": {"agree": 5, "disagree": 0}, "on_each_pair's_order": {"agree": 9, "disagree": 0, "too_close_to_tell": 1}}, "RPBE against r²SCAN": {"on_each_member's_sign": {"agree": 5, "disagree": 0}, "on_each_pair's_order": {"agree": 9, "disagree": 0, "too_close_to_tell": 1}, "mean_difference": -0.15, "mean_absolute_difference_as_percent_of_the_mean_size": 8.8, "mean_absolute_difference_in_changes_between_members_as_percent_of_their_mean_size": 9.8}, "PBEsol against r²SCAN": {"on_each_member's_sign": {"agree": 5, "disagree": 0}, "on_each_pair's_order": {"agree": 9, "disagree": 0, "too_close_to_tell": 1}, "mean_difference": 0.032, "mean_absolute_difference_as_percent_of_the_mean_size": 3.0, "mean_absolute_difference_in_changes_between_members_as_percent_of_their_mean_size": 6.1}}}, {"quantity": "shift from the substrate's own line, of a surface atom that the species has changed, in eV", "methods_and_checks": ["Plane-wave PAW DFT in VASP 6.6.1, as the difference of total energies with and without a core hole, corrected on a surface for the hole's periodic images. Each functional takes the same structure, which r²SCAN+rVV10 in our DFT code relaxed, mostly from a learned potential's proposal. Each element's binding energies are tied to one measured line, so the functionals' agreement on their size shows little, and it's their changes between members that test them. The runs have a frozen core, and on our test molecules r²SCAN's 2p shifts of Al, Si, P and S were on average 6 to 7% larger than all-electron PySCF's, by up to 0.6 eV, and some metals' were off by as large a share or more. A small shift whose initial- and final-state parts nearly cancel can be off by a larger one. A member with unlike atoms of an element gives the sort that its note names. Unless the quantity names an element, that atom can be of another element from one member to the next, as the one that binds comes first. Outside metals each face has its own zero, its vacuum level, so a change of binding energy between faces includes that of their potentials, and spectra wouldn't show it as it stands. Members can differ in their site and coverage, and their own records have the known errors."], "members": [{"member": "bare Al(111)", "note": "2p3/2 of surface Al bonded to 9 Al, and to Si of the species; its sort is unchecked against measurements", "r²SCAN": -0.06, "RPBE": 0.0, "PBEsol": 0.01}, {"member": "bare Co(0001)", "note": "2p3/2 of surface Co bonded to 9 Co, and to I of the species; its own record has a doubt; its sort is unchecked against measurements", "r²SCAN": -0.14, "RPBE": -0.19, "PBEsol": -0.19}, {"member": "bare Cu(111)", "note": "2p3/2 of surface Cu bonded to 9 Cu, and to Si and I of the species; its own record has a doubt; its sort is unchecked against measurements", "r²SCAN": 0.3, "RPBE": 0.29, "PBEsol": 0.29}, {"member": "bare W(110)", "note": "4f7/2 of surface W bonded to H and 10 W, and to Si of the species; its sort is unchecked against measurements", "r²SCAN": -0.34, "RPBE": -0.32, "PBEsol": -0.33}, {"member": "bare Ir(111)", "note": "4f7/2 of surface Ir bonded to 9 Ir, and to I of the species; its sort is unchecked against measurements", "r²SCAN": -0.4, "RPBE": -0.39, "PBEsol": -0.37}], "agreement": {"margin": 0.1, "all methods": {"on_each_member's_sign": {"agree": 4, "disagree": 0, "too_close_to_tell": 1}, "on_each_pair's_order": {"agree": 8, "disagree": 0, "too_close_to_tell": 2}}, "RPBE against r²SCAN": {"on_each_member's_sign": {"agree": 4, "disagree": 0, "too_close_to_tell": 1}, "on_each_pair's_order": {"agree": 8, "disagree": 0, "too_close_to_tell": 2}, "mean_difference": 0.006, "mean_absolute_difference_as_percent_of_the_mean_size": 12.1, "mean_absolute_difference_in_changes_between_members_as_percent_of_their_mean_size": 14.9}, "PBEsol against r²SCAN": {"on_each_member's_sign": {"agree": 4, "disagree": 0, "too_close_to_tell": 1}, "on_each_pair's_order": {"agree": 8, "disagree": 0, "too_close_to_tell": 2}, "mean_difference": 0.01, "mean_absolute_difference_as_percent_of_the_mean_size": 13.7, "mean_absolute_difference_in_changes_between_members_as_percent_of_their_mean_size": 16.7}}}]}